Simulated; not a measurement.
{"formula": "Ti5TaSn2", "space_group": "P-4m2", "property": "magnetic moments under pressure", "method": {"name": "r²SCAN, from cells of slightly less and more volume with the shape and atoms relaxed, at 0 K", "program": "dft", "known_error": "In our tests of r²SCAN on three strongly magnetic metals, the net moment's fall with pressure was within 12% of the measured one in two of them, but three times too small in YFe₂, and in 29 crystals whose d ln m/d ln V was 1 or more, another meta-GGA found no magnetic order in half, and typically differed by a factor of two in the rest."}, "notes": ["The values leave out spin–orbit coupling.", "The remaining notes are on the crystal's structure and ground state.", "r²SCAN can give a metal moments that are too large, or that the real one lacks, and can choose the wrong order."], "caution": "Some of these results are doubtful; see the notes after them.", "structure": {"cell": {"a": 5.268, "c": 5.248}, "sites": [["Ti", "1a", 0, 0, 0], ["Ti", "4k", 0.2484, 0.5, 0.2605], ["Ta", "1d", 0, 0, 0.5], ["Sn", "2g", 0, 0.5, 0.7559]], "relaxed_in": "r²SCAN", "starting_structure": "a calculated one from the Open Quantum Materials Database"}, "values": {"log_moment_slope_with_log_volume": 2.27, "hydrostatic_bulk_modulus_GPa": 123}, "ground_state": {"method": "r²SCAN", "program": "dft", "energy_above_hull_meV_per_atom": 36, "magnetic_order": "ferromagnetic"}, "notes_on_the_results": {"notes": ["With 2% less and more volume (steps of 0.02 in ln V), and the shape and atoms relaxed, in the same magnetic order, the pressure changes by +2.53 and −2.38 GPa, which is a bulk modulus of 123 GPa. Each 1% of volume changes a by 0.33% and c by 0.34%.", "The integral of the spin density's size, which is 0.64 μB per atom, changes by −5.43% when squeezed and by +3.65% when stretched, so d ln m/d ln V is 2.27. The net moment changes by −0.242 and +0.145 μB per formula unit.", "Its elastic constants didn't settle whether the structure is mechanically stable, and these results are for it with its symmetry kept."]}, "run_times": {"this_property": ["r²SCAN relaxation in a fixed cell, 5 runs (8 atoms, 588 k-points, spin-polarised): from 25 s (3 steps) to 39 s (4 steps) on 16 vCPUs (AMD EPYC), summing to 2.6 min."]}}